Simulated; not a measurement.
{"series": "Metals through monolayer h-BN with a four-atom hole (one B and its three neighbours)", "what_changes": "the metal", "about": "These values are gathered from the members' own records, and the series may have further members that aren't given here. A pair of members is compared in the methods that have both. The methods disagree on it if two put it in opposite orders, each by more than any stated margin, and it's otherwise too close to tell if one is within that margin. Signs are counted likewise. A percentage is null where the mean size is within the margin. Agreement between methods doesn't show that they're right.", "quantities": [{"quantity": "the barrier for one neutral atom to pass through, from where it lands on the upper face (0 where it falls into the opening; a low one can hide a deep trap, as it leaves out the energy to get away), in eV", "methods_and_checks": ["Plane-wave PAW DFT in our DFT code, on a neutral, free-standing sheet. r²SCAN+rVV10 (in TaS₂ and NbS₂, rev-vdW-DF2) relaxed the minima and paths, which the learned potential PET-MAD-S 1.6 proposed, and the other functionals are single points at its structures. The barriers are unchecked, as we found no measured one for a metal's passage through a known opening. Against related measurements, mostly on supported sheets or bulk crystals, r²SCAN+rVV10 missed two of our marks. Taking a top under the free atom's energy plus 0.3 eV as passable, it gave 4 of 5 reported outcomes (3 of them inferred with DFT's help), but not the only one that was blocked, Au at bilayer silica. For K on graphene it gave a binding 46% (0.46 eV) stronger, and a height just over 7% lower, than those on graphite, against marks of 25% and 7%. It met our marks on 6 bond lengths in graphene's holes (1.2% off on average; 4 are EXAFS fits of N-doped carbon powders) and on adatoms' sites and magnetism (5 of 6 right, but not Co's site). The search can miss a lower path or minimum. A second one, with other random starts and twice the effort, moved 5 of 58 random cases' barriers by over 0.1 eV: one down by 0.4 eV (53%), and four up by 8 to 14%. Another learned potential led DFT to a barrier over 0.1 eV lower in 2 of 27 (by 4 to 5%), and to such a deeper minimum in 1 of 28 (by 7% of its binding). Cells about twice as large moved 10 barriers by 0.05 eV on average (1.5% of their mean, but 45% of the smallest), and their binding energies by up to 7%, though the cases that depend most on the k-mesh weren't among them. In 4 cases VASP, on the same structures, differed by up to 0.02 eV in the barrier (at most 8%) and up to 0.13 eV in the binding energy (29% of that one)."], "members": [{"member": "Li", "note": "From above the atom relaxes as far as it does from below, so no barrier was found on the way in. What holds it back is the depth of its minimum. In r²SCAN+rVV10 the opening holds the atom 1.3 eV more tightly than the perfect sheet does, so getting away costs more than passing.", "r²SCAN+rVV10": 0.0}, {"member": "Na", "r²SCAN+rVV10": 0.48, "HSE06+rVV10": 0.48, "rev-vdW-DF2": 0.55, "RPBE": 0.66}, {"member": "Mg", "note": "In r²SCAN+rVV10 the cell's moment is 0 μB at the upper landing and 2 at the top, so the barrier assumes that the spin changes freely on the way.", "r²SCAN+rVV10": 0.48, "HSE06+rVV10": 0.77, "rev-vdW-DF2": 1.01, "RPBE": 1.05}, {"member": "Al", "r²SCAN+rVV10": 1.6, "HSE06+rVV10": 1.78, "rev-vdW-DF2": 2.01, "RPBE": 2.05}, {"member": "K", "r²SCAN+rVV10": 2.63, "HSE06+rVV10": 2.52, "rev-vdW-DF2": 2.65, "RPBE": 3.01}, {"member": "Ca", "note": "In r²SCAN+rVV10 the opening holds the atom 1.3 eV more tightly than the perfect sheet does, so getting away costs more than passing.", "r²SCAN+rVV10": 0.38, "HSE06+rVV10": 0.35, "rev-vdW-DF2": 0.42, "RPBE": 0.55}, {"member": "Sc", "note": "From above the atom relaxes as far as it does from below, so no barrier was found on the way in. What holds it back is the depth of its minimum. In r²SCAN+rVV10 the opening holds the atom 2.3 eV more tightly than the perfect sheet does, so getting away costs more than passing.", "r²SCAN+rVV10": 0.0}, {"member": "Ti", "note": "A negative barrier means that those single points put the top's structure under the landing's, so that they show no barrier at that structure. In r²SCAN+rVV10 the opening holds the atom 1.9 eV more tightly than the perfect sheet does, so getting away costs more than passing. The top is a crossing of two electronic states, and not a smooth saddle. Other functionals would put that crossing elsewhere, so their single points there are probably too low.", "r²SCAN+rVV10": 0.04, "HSE06+rVV10": 0.06, "rev-vdW-DF2": -0.07, "RPBE": -0.07}, {"member": "V", "note": "From above the atom relaxes as far as it does from below, so no barrier was found on the way in. What holds it back is the depth of its minimum. In r²SCAN+rVV10 the opening holds the atom 2.0 eV more tightly than the perfect sheet does, so getting away costs more than passing.", "r²SCAN+rVV10": 0.0}, {"member": "Cr", "note": "From above the atom relaxes as far as it does from below, so no barrier was found on the way in. What holds it back is the depth of its minimum. In r²SCAN+rVV10 the opening holds the atom 1.3 eV more tightly than the perfect sheet does, so getting away costs more than passing.", "r²SCAN+rVV10": 0.0}, {"member": "Mn", "note": "From above the atom relaxes as far as it does from below, so no barrier was found on the way in. What holds it back is the depth of its minimum. In r²SCAN+rVV10 the opening holds the atom 1.4 eV more tightly than the perfect sheet does, so getting away costs more than passing.", "r²SCAN+rVV10": 0.0}, {"member": "Fe", "note": "From above the atom relaxes as far as it does from below, so no barrier was found on the way in. What holds it back is the depth of its minimum. In r²SCAN+rVV10 the opening holds the atom 2.4 eV more tightly than the perfect sheet does, so getting away costs more than passing.", "r²SCAN+rVV10": 0.0}, {"member": "Co", "note": "From above the atom relaxes as far as it does from below, so no barrier was found on the way in. What holds it back is the depth of its minimum. In r²SCAN+rVV10 the opening holds the atom 2.3 eV more tightly than the perfect sheet does, so getting away costs more than passing.", "r²SCAN+rVV10": 0.0}, {"member": "Ni", "note": "From above the atom relaxes as far as it does from below, so no barrier was found on the way in. What holds it back is the depth of its minimum. In r²SCAN+rVV10 the opening holds the atom 3.2 eV more tightly than the perfect sheet does, so getting away costs more than passing.", "r²SCAN+rVV10": 0.0}, {"member": "Cu", "note": "From above the atom relaxes as far as it does from below, so no barrier was found on the way in. What holds it back is the depth of its minimum. In r²SCAN+rVV10 the opening holds the atom 1.5 eV more tightly than the perfect sheet does, so getting away costs more than passing.", "r²SCAN+rVV10": 0.0}, {"member": "Zn", "r²SCAN+rVV10": 1.85, "HSE06+rVV10": 2.06, "rev-vdW-DF2": 2.29, "RPBE": 2.49}, {"member": "Ga", "note": "The top is a crossing of two electronic states, and not a smooth saddle. Other functionals would put that crossing elsewhere, so their single points there are probably too low.", "r²SCAN+rVV10": 2.55, "HSE06+rVV10": 2.57, "rev-vdW-DF2": 2.69, "RPBE": 2.89}, {"member": "Sr", "r²SCAN+rVV10": 1.51, "HSE06+rVV10": 1.43, "rev-vdW-DF2": 1.55, "RPBE": 1.78}, {"member": "Y", "note": "In r²SCAN+rVV10 the opening holds the atom 2.2 eV more tightly than the perfect sheet does, so getting away costs more than passing.", "r²SCAN+rVV10": 0.06, "HSE06+rVV10": 0.03, "rev-vdW-DF2": 0.04, "RPBE": 0.11}, {"member": "Zr", "note": "From above the atom relaxes as far as it does from below, so no barrier was found on the way in. What holds it back is the depth of its minimum. In r²SCAN+rVV10 the opening holds the atom 2.8 eV more tightly than the perfect sheet does, so getting away costs more than passing.", "r²SCAN+rVV10": 0.0}, {"member": "Nb", "note": "From above the atom relaxes as far as it does from below, so no barrier was found on the way in. What holds it back is the depth of its minimum. In r²SCAN+rVV10 the opening holds the atom 2.2 eV more tightly than the perfect sheet does, so getting away costs more than passing.", "r²SCAN+rVV10": 0.0}, {"member": "Mo", "note": "From above the atom relaxes as far as it does from below, so no barrier was found on the way in. What holds it back is the depth of its minimum. In r²SCAN+rVV10 the opening holds the atom 2.4 eV more tightly than the perfect sheet does, so getting away costs more than passing.", "r²SCAN+rVV10": 0.0}, {"member": "Ru", "note": "From above the atom relaxes as far as it does from below, so no barrier was found on the way in. What holds it back is the depth of its minimum. In r²SCAN+rVV10 the opening holds the atom 3.5 eV more tightly than the perfect sheet does, so getting away costs more than passing.", "r²SCAN+rVV10": 0.0}, {"member": "Rh", "note": "From above the atom relaxes as far as it does from below, so no barrier was found on the way in. What holds it back is the depth of its minimum. Another drop stopped further out, at a height of 1.9 Å and 3.0 eV higher in r²SCAN+rVV10, and the hop in from there wasn't climbed. In r²SCAN+rVV10 the opening holds the atom 3.6 eV more tightly than the perfect sheet does, so getting away costs more than passing.", "r²SCAN+rVV10": 0.0}, {"member": "Pd", "note": "From above the atom relaxes as far as it does from below, so no barrier was found on the way in. What holds it back is the depth of its minimum. In r²SCAN+rVV10 the opening holds the atom 3.1 eV more tightly than the perfect sheet does, so getting away costs more than passing.", "r²SCAN+rVV10": 0.0}, {"member": "Ag", "note": "In r²SCAN+rVV10 the opening holds the atom 0.7 eV more tightly than the perfect sheet does, so getting away costs more than passing.", "r²SCAN+rVV10": 0.03, "HSE06+rVV10": 0.03, "rev-vdW-DF2": 0.11, "RPBE": 0.25}, {"member": "Cd", "r²SCAN+rVV10": 2.37, "HSE06+rVV10": 2.47, "rev-vdW-DF2": 2.77, "RPBE": 3.21}, {"member": "In", "r²SCAN+rVV10": 2.7, "HSE06+rVV10": 2.78, "rev-vdW-DF2": 3.04, "RPBE": 3.31}, {"member": "Sn", "r²SCAN+rVV10": 1.67, "HSE06+rVV10": 1.69, "rev-vdW-DF2": 1.74, "RPBE": 1.87}, {"member": "Sb", "r²SCAN+rVV10": 2.52, "HSE06+rVV10": 2.59, "rev-vdW-DF2": 2.57, "RPBE": 2.66}, {"member": "Cs", "r²SCAN+rVV10": 6.89, "HSE06+rVV10": 6.52, "rev-vdW-DF2": 6.81, "RPBE": 7.33}, {"member": "Hf", "note": "From above the atom relaxes as far as it does from below, so no barrier was found on the way in. What holds it back is the depth of its minimum. In r²SCAN+rVV10 the opening holds the atom 2.9 eV more tightly than the perfect sheet does, so getting away costs more than passing.", "r²SCAN+rVV10": 0.0}, {"member": "Ta", "note": "In r²SCAN+rVV10 the opening holds the atom 3.3 eV more tightly than the perfect sheet does, so getting away costs more than passing.", "r²SCAN+rVV10": 0.02, "HSE06+rVV10": 0.02, "rev-vdW-DF2": 0.02, "RPBE": 0.03}, {"member": "W", "note": "From above the atom relaxes as far as it does from below, so no barrier was found on the way in. What holds it back is the depth of its minimum. In r²SCAN+rVV10 the opening holds the atom 3.1 eV more tightly than the perfect sheet does, so getting away costs more than passing.", "r²SCAN+rVV10": 0.0}, {"member": "Re", "note": "A negative barrier means that those single points put the top's structure under the landing's, so that they show no barrier at that structure. In r²SCAN+rVV10 the opening holds the atom 3.6 eV more tightly than the perfect sheet does, so getting away costs more than passing. The highest band stopped early, with forces of up to 0.09 eV/Å, though its top had settled.", "r²SCAN+rVV10": 0.16, "HSE06+rVV10": -0.03, "rev-vdW-DF2": 0.22, "RPBE": 0.22}, {"member": "Ir", "note": "A negative barrier means that those single points put the top's structure under the landing's, so that they show no barrier at that structure. In r²SCAN+rVV10 the opening holds the atom 4.8 eV more tightly than the perfect sheet does, so getting away costs more than passing.", "r²SCAN+rVV10": 0.01, "HSE06+rVV10": -0.01, "rev-vdW-DF2": 0.02, "RPBE": 0.05}, {"member": "Pt", "note": "From above the atom relaxes as far as it does from below, so no barrier was found on the way in. What holds it back is the depth of its minimum. In r²SCAN+rVV10 the opening holds the atom 4.6 eV more tightly than the perfect sheet does, so getting away costs more than passing.", "r²SCAN+rVV10": 0.0}, {"member": "Au", "note": "In r²SCAN+rVV10 the opening holds the atom 1.7 eV more tightly than the perfect sheet does, so getting away costs more than passing.", "r²SCAN+rVV10": 0.12, "HSE06+rVV10": 0.07, "rev-vdW-DF2": 0.19, "RPBE": 0.39}, {"member": "Pb", "note": "In r²SCAN+rVV10 the cell's moment is 2 μB at the upper landing and 0 at the top, so the barrier assumes that the spin changes freely on the way. The highest band stopped early, with forces of up to 0.08 eV/Å, though its top had settled.", "r²SCAN+rVV10": 3.06, "HSE06+rVV10": 2.86, "rev-vdW-DF2": 3.07, "RPBE": 3.53}, {"member": "Bi", "r²SCAN+rVV10": 3.18, "HSE06+rVV10": 3.18, "rev-vdW-DF2": 3.18, "RPBE": 3.46}], "agreement": {"margin": 0.1, "all methods": {"on_each_member's_sign": {"agree": 15, "disagree": 0, "too_close_to_tell": 7}, "on_each_pair's_order": {"agree": 194, "disagree": 3, "too_close_to_tell": 34}}, "HSE06+rVV10 against r²SCAN+rVV10": {"on_each_member's_sign": {"agree": 15, "disagree": 0, "too_close_to_tell": 7}, "on_each_pair's_order": {"agree": 198, "disagree": 0, "too_close_to_tell": 33}, "mean_difference": -0.00409, "mean_absolute_difference_as_percent_of_the_mean_size": 6.0, "mean_absolute_difference_in_changes_between_members_as_percent_of_their_mean_size": 8.8}, "rev-vdW-DF2 against r²SCAN+rVV10": {"on_each_member's_sign": {"agree": 17, "disagree": 0, "too_close_to_tell": 5}, "on_each_pair's_order": {"agree": 202, "disagree": 2, "too_close_to_tell": 27}, "mean_difference": 0.117, "mean_absolute_difference_as_percent_of_the_mean_size": 8.7, "mean_absolute_difference_in_changes_between_members_as_percent_of_their_mean_size": 10.9}, "RPBE against r²SCAN+rVV10": {"on_each_member's_sign": {"agree": 17, "disagree": 0, "too_close_to_tell": 5}, "on_each_pair's_order": {"agree": 200, "disagree": 3, "too_close_to_tell": 28}, "mean_difference": 0.296, "mean_absolute_difference_as_percent_of_the_mean_size": 19.6, "mean_absolute_difference_in_changes_between_members_as_percent_of_their_mean_size": 15.6}}}, {"quantity": "the atom's binding energy in the deepest minimum that was found at the opening with the sheet's atoms in their places, from the free atom (positive where it binds), in eV", "methods_and_checks": ["Plane-wave PAW DFT in our DFT code, on a neutral, free-standing sheet. r²SCAN+rVV10 (in TaS₂ and NbS₂, rev-vdW-DF2) relaxed the minima and paths, which the learned potential PET-MAD-S 1.6 proposed, and the other functionals are single points at its structures. The barriers are unchecked, as we found no measured one for a metal's passage through a known opening. Against related measurements, mostly on supported sheets or bulk crystals, r²SCAN+rVV10 missed two of our marks. Taking a top under the free atom's energy plus 0.3 eV as passable, it gave 4 of 5 reported outcomes (3 of them inferred with DFT's help), but not the only one that was blocked, Au at bilayer silica. For K on graphene it gave a binding 46% (0.46 eV) stronger, and a height just over 7% lower, than those on graphite, against marks of 25% and 7%. It met our marks on 6 bond lengths in graphene's holes (1.2% off on average; 4 are EXAFS fits of N-doped carbon powders) and on adatoms' sites and magnetism (5 of 6 right, but not Co's site). The search can miss a lower path or minimum. A second one, with other random starts and twice the effort, moved 5 of 58 random cases' barriers by over 0.1 eV: one down by 0.4 eV (53%), and four up by 8 to 14%. Another learned potential led DFT to a barrier over 0.1 eV lower in 2 of 27 (by 4 to 5%), and to such a deeper minimum in 1 of 28 (by 7% of its binding). Cells about twice as large moved 10 barriers by 0.05 eV on average (1.5% of their mean, but 45% of the smallest), and their binding energies by up to 7%, though the cases that depend most on the k-mesh weren't among them. In 4 cases VASP, on the same structures, differed by up to 0.02 eV in the barrier (at most 8%) and up to 0.13 eV in the binding energy (29% of that one)."], "members": [{"member": "Li", "r²SCAN+rVV10": 1.4, "HSE06+rVV10": 1.31, "rev-vdW-DF2": 1.28, "RPBE": 1.06}, {"member": "Na", "r²SCAN+rVV10": 0.72, "HSE06+rVV10": 0.56, "rev-vdW-DF2": 0.51, "RPBE": 0.29}, {"member": "Mg", "r²SCAN+rVV10": 0.24, "HSE06+rVV10": 0.23, "rev-vdW-DF2": 0.2, "RPBE": -0.05}, {"member": "Al", "r²SCAN+rVV10": 1.37, "HSE06+rVV10": 1.29, "rev-vdW-DF2": 1.29, "RPBE": 0.92}, {"member": "K", "r²SCAN+rVV10": 0.89, "HSE06+rVV10": 0.72, "rev-vdW-DF2": 0.72, "RPBE": 0.39}, {"member": "Ca", "r²SCAN+rVV10": 1.52, "HSE06+rVV10": 0.99, "rev-vdW-DF2": 1.1, "RPBE": 0.64}, {"member": "Sc", "r²SCAN+rVV10": 2.99, "HSE06+rVV10": 2.5, "rev-vdW-DF2": 2.88, "RPBE": 2.27}, {"member": "Ti", "note": "The top is a crossing of two electronic states, and not a smooth saddle. Other functionals would put that crossing elsewhere, so their single points there are probably too low.", "r²SCAN+rVV10": 2.74, "HSE06+rVV10": 2.44, "rev-vdW-DF2": 3.06, "RPBE": 2.46}, {"member": "V", "r²SCAN+rVV10": 2.69, "HSE06+rVV10": 2.34, "rev-vdW-DF2": 2.79, "RPBE": 2.12}, {"member": "Cr", "r²SCAN+rVV10": 1.57, "HSE06+rVV10": 1.33, "rev-vdW-DF2": 1.61, "RPBE": 1.03}, {"member": "Mn", "r²SCAN+rVV10": 1.52, "HSE06+rVV10": 0.79, "rev-vdW-DF2": 1.66, "RPBE": 1.06}, {"member": "Fe", "r²SCAN+rVV10": 2.78, "HSE06+rVV10": 1.81, "rev-vdW-DF2": 2.81, "RPBE": 2.12}, {"member": "Co", "r²SCAN+rVV10": 3.07, "HSE06+rVV10": 2.24, "rev-vdW-DF2": 3.2, "RPBE": 2.45}, {"member": "Ni", "r²SCAN+rVV10": 3.9, "HSE06+rVV10": 3.1, "rev-vdW-DF2": 3.98, "RPBE": 3.17}, {"member": "Cu", "r²SCAN+rVV10": 2.05, "HSE06+rVV10": 1.49, "rev-vdW-DF2": 1.53, "RPBE": 0.95}, {"member": "Zn", "r²SCAN+rVV10": 0.21, "HSE06+rVV10": 0.19, "rev-vdW-DF2": 0.12, "RPBE": -0.16}, {"member": "Ga", "note": "The top is a crossing of two electronic states, and not a smooth saddle. Other functionals would put that crossing elsewhere, so their single points there are probably too low.", "r²SCAN+rVV10": 1.25, "HSE06+rVV10": 1.15, "rev-vdW-DF2": 1.16, "RPBE": 0.74}, {"member": "Sr", "r²SCAN+rVV10": 1.31, "HSE06+rVV10": 0.93, "rev-vdW-DF2": 0.83, "RPBE": 0.38}, {"member": "Y", "r²SCAN+rVV10": 2.83, "HSE06+rVV10": 2.68, "rev-vdW-DF2": 2.6, "RPBE": 1.96}, {"member": "Zr", "r²SCAN+rVV10": 3.83, "HSE06+rVV10": 3.92, "rev-vdW-DF2": 4.14, "RPBE": 3.38}, {"member": "Nb", "r²SCAN+rVV10": 3.17, "HSE06+rVV10": 3.24, "rev-vdW-DF2": 3.23, "RPBE": 2.3}, {"member": "Mo", "r²SCAN+rVV10": 2.63, "HSE06+rVV10": 2.7, "rev-vdW-DF2": 3.05, "RPBE": 2.03}, {"member": "Ru", "r²SCAN+rVV10": 4.33, "HSE06+rVV10": 4.04, "rev-vdW-DF2": 4.3, "RPBE": 3.34}, {"member": "Rh", "r²SCAN+rVV10": 4.65, "HSE06+rVV10": 4.39, "rev-vdW-DF2": 4.74, "RPBE": 3.71}, {"member": "Pd", "r²SCAN+rVV10": 4.39, "HSE06+rVV10": 3.89, "rev-vdW-DF2": 3.88, "RPBE": 2.91}, {"member": "Ag", "r²SCAN+rVV10": 1.01, "HSE06+rVV10": 0.74, "rev-vdW-DF2": 0.57, "RPBE": -0.29}, {"member": "Cd", "r²SCAN+rVV10": 0.26, "HSE06+rVV10": 0.21, "rev-vdW-DF2": 0.13, "RPBE": -0.19}, {"member": "In", "r²SCAN+rVV10": 1.19, "HSE06+rVV10": 1.1, "rev-vdW-DF2": 1.1, "RPBE": 0.6}, {"member": "Sn", "r²SCAN+rVV10": 1.4, "HSE06+rVV10": 1.45, "rev-vdW-DF2": 1.3, "RPBE": 0.67}, {"member": "Sb", "r²SCAN+rVV10": 1.77, "HSE06+rVV10": 1.85, "rev-vdW-DF2": 1.71, "RPBE": 1.01}, {"member": "Cs", "r²SCAN+rVV10": 1.05, "HSE06+rVV10": 0.9, "rev-vdW-DF2": 0.88, "RPBE": 0.49}, {"member": "Hf", "r²SCAN+rVV10": 3.77, "HSE06+rVV10": 3.53, "rev-vdW-DF2": 3.57, "RPBE": 2.9}, {"member": "Ta", "r²SCAN+rVV10": 4.12, "HSE06+rVV10": 3.83, "rev-vdW-DF2": 4.1, "RPBE": 3.38}, {"member": "W", "r²SCAN+rVV10": 3.46, "HSE06+rVV10": 3.57, "rev-vdW-DF2": 3.52, "RPBE": 2.54}, {"member": "Re", "note": "The highest band stopped early, with forces of up to 0.09 eV/Å, though its top had settled.", "r²SCAN+rVV10": 3.8, "HSE06+rVV10": 3.65, "rev-vdW-DF2": 3.52, "RPBE": 2.67}, {"member": "Ir", "r²SCAN+rVV10": 5.92, "HSE06+rVV10": 5.85, "rev-vdW-DF2": 5.72, "RPBE": 4.73}, {"member": "Pt", "r²SCAN+rVV10": 6.31, "HSE06+rVV10": 6.05, "rev-vdW-DF2": 5.96, "RPBE": 4.9}, {"member": "Au", "r²SCAN+rVV10": 2.22, "HSE06+rVV10": 1.8, "rev-vdW-DF2": 1.8, "RPBE": 1.07}, {"member": "Pb", "note": "The highest band stopped early, with forces of up to 0.08 eV/Å, though its top had settled.", "r²SCAN+rVV10": 1.02, "HSE06+rVV10": 0.96, "rev-vdW-DF2": 1.03, "RPBE": 0.46}, {"member": "Bi", "r²SCAN+rVV10": 1.18, "HSE06+rVV10": 1.32, "rev-vdW-DF2": 1.25, "RPBE": 0.53}], "agreement": {"margin": 0.1, "all methods": {"on_each_member's_sign": {"agree": 36, "disagree": 3, "too_close_to_tell": 1}, "on_each_pair's_order": {"agree": 656, "disagree": 54, "too_close_to_tell": 70}}, "HSE06+rVV10 against r²SCAN+rVV10": {"on_each_member's_sign": {"agree": 40, "disagree": 0}, "on_each_pair's_order": {"agree": 693, "disagree": 29, "too_close_to_tell": 58}, "mean_difference": -0.236, "mean_absolute_difference_as_percent_of_the_mean_size": 11.1, "mean_absolute_difference_in_changes_between_members_as_percent_of_their_mean_size": 17.5}, "rev-vdW-DF2 against r²SCAN+rVV10": {"on_each_member's_sign": {"agree": 40, "disagree": 0}, "on_each_pair's_order": {"agree": 710, "disagree": 17, "too_close_to_tell": 53}, "mean_difference": -0.0925, "mean_absolute_difference_as_percent_of_the_mean_size": 7.7, "mean_absolute_difference_in_changes_between_members_as_percent_of_their_mean_size": 14.6}, "RPBE against r²SCAN+rVV10": {"on_each_member's_sign": {"agree": 36, "disagree": 3, "too_close_to_tell": 1}, "on_each_pair's_order": {"agree": 693, "disagree": 17, "too_close_to_tell": 70}, "mean_difference": -0.74, "mean_absolute_difference_as_percent_of_the_mean_size": 30.7, "mean_absolute_difference_in_changes_between_members_as_percent_of_their_mean_size": 20.1}}}]}